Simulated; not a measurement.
{"formula": "Sc4O4S3", "space_group": "Amm2", "property": "large polarons", "method": {"name": "r²SCAN, by Fröhlich's model and Feynman's solution of it, from the band masses, the Born charges and the vibrations at Γ", "program": "dft", "known_error": "In our tests on six simple semiconductors and halides, the electrons' coupling lay within 20% of the value that follows from measurements in five (listed by Devreese, arXiv:cond-mat/0004497) and was half of it in CuCl (whose measured phonon we took from memory), and holes, edges of d or f bands and compounds of Pb, Bi or Po weren't tested."}, "notes": ["Masses are in electron masses, at the polar phonons' energy from each band edge, and α is the Fröhlich coupling. The model leaves out short-range forces, which can trap a carrier whatever its α.", "Here k is in the reciprocal vectors of the cell that is given.", "The remaining notes are on the crystal's structure and ground state.", "The gap in r²SCAN is typically 20 to 30% too narrow, by our tests."], "caution": "Some of these results are doubtful; see the notes after them.", "structure": {"cell": {"a": 7.825, "b": 3.513, "c": 11.323}, "sites": [["Sc", "2a", 0, 0, 0], ["Sc", "2b", 0.5, 0, 0.0134], ["Sc", "4c", 0.2381, 0, 0.677], ["O", "2a", 0, 0, 0.5928], ["O", "2b", 0.5, 0, 0.6139], ["O", "4c", 0.2459, 0, 0.0767], ["S", "2a", 0, 0, 0.3191], ["S", "4c", 0.3642, 0, 0.3436]], "relaxed_in": "r²SCAN", "starting_structure": "a calculated one from the Alexandria database"}, "values": {"electron_frohlich_coupling": null, "electron_polaron_binding_meV": null, "electron_polaron_mass_m_e": null, "hole_frohlich_coupling": 1.74, "hole_polaron_binding_meV": 85, "hole_polaron_mass_m_e": 1.0, "mean_longitudinal_polar_phonon_meV": 47}, "ground_state": {"method": "r²SCAN", "program": "dft", "energy_above_hull_meV_per_atom": 52, "magnetic_order": "none"}, "notes_on_the_results": {"notes": ["ε∞ is 6.92 and ε₀ is 28.3, and 1/ε∞ − 1/ε₀, as a mean over directions, is 0.110. The longitudinal polar modes that screen most lie between 14 and 76 meV. One mean stands for them only roughly.", "Electrons, at the zone-boundary point k = (0.5, 0, 1): the conductivity mass is 0.40, and α uses ⟨√m⟩² = 0.81. Summed over the polar modes, α is 1.86, and with a mean phonon of 49 meV the length √(ħ/2mω) is 9.8 Å. The polaron is bound by 93.2 meV, and its mass is 0.74. With the band's anisotropy, the coupling is taken to add to the polaron's mass as α = 2.92 would in a round band. By direction and band, the masses run from about 0.15 to 6.5 or more, so one mass stands for them only roughly. None of these numbers for the electrons counts as a value, since in r²SCAN another valley at the zone-boundary point k = (0.5, 0, 0), or a flat stretch of the band, lies within 0.05 eV of their edge, and the model leaves that out.", "Holes, at the zone-boundary point k = (0.5, 0, 0): the conductivity mass is 0.69, and α uses ⟨√m⟩² = 0.81. Summed over the polar modes, α is 1.74, and with a mean phonon of 48 meV the length √(ħ/2mω) is 9.9 Å. The polaron is bound by 84.9 meV, and its mass is 1.0. With the band's anisotropy, the coupling is taken to add to the polaron's mass as α = 2.18 would in a round band. By direction and band, the masses run from about 0.34 to 2.1 or more, so one mass stands for them only roughly."]}, "run_times": {"this_property": ["r²SCAN DFPT Γ-point phonons, permittivity and Born charges with their ground state (11 atoms, 96 k-points, 324-point k-mesh for the density and further k-points of its own for the field's response): 84 s on 16 vCPUs (Intel Xeon).", "r²SCAN single point with band energies, 6 runs (11 atoms, 81 k-points): from 9 s (bands at 4 k-points) to 18 s (bands at 56 k-points) on 4 vCPUs (Intel Xeon), summing to 82 s.", "Together these used 28 vCPU-minutes."]}}